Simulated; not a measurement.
{"subject": "Diffusion of Zr in place of Si, with one Si vacancy, along the Σ11 (113)[1-10] symmetric tilt boundary of NiSi2 (fluorite)", "series": ["Vacancies, alone or with a guest, diffusing along the Σ11 (113)[1-10] symmetric tilt boundary of NiSi2 (fluorite), in which the moving element changes", "Diffusion of Zr in place of Si, with one Si vacancy, along grain boundaries of NiSi2 (fluorite), in which the boundary changes"], "method": "Plane-wave PAW r²SCAN, at a cutoff of 480 eV, with no spin–orbit coupling, zero-point energy, tunnelling or entropy. The periodic cell has 126 sites and one defect, 8.5 Å from its images. Its size is fixed, as are the atoms at its second boundary, 11.7 Å away. The perfect crystal's cell has 96 sites, and meshes that are about as dense. A learned potential proposed the defect's forms and the hops between them, some of several atoms at once, within about 4.5 Å of the boundary. An optimiser of ours then relaxed on r²SCAN's forces the forms that might be lowest, and the forms and saddles of the lowest routes, aiming at 0.03 eV/Å, on 5 k-points and with a Gaussian smearing of 0.25 eV. Those runs had no spin. It passed by those of the host's hops that the potential, corrected by the case's DFT results, put about 0.3 eV or more under their route's top. Hops in which atoms pass from site to site in a ring round the cell, or that take an antisite about half its width from the rest of the defect, were left out. Each relaxed hop was traced from end to end, in steps that move no atom by more than about 1 Å, so a short one may have no points but its ends and its top. No frequencies were calculated. Each energy is a single point on 35 k-points, with a search for lower electronic states, extrapolated from a smearing of 0.15 eV. There the program solves a few k-points and interpolates to the rest, and the search's trials take a coarser mesh. The other methods are such single points on r²SCAN's deciding structures, on 35 k-points, scaled to their own volume of NiSi2: PBEsol (360 eV, lengths × 1.0007) and RPBE (360 eV, lengths × 1.0174). Lengths, charges and moments are r²SCAN's. A route is a chain of hops that carries Zr on without end, at least partly along the named direction, and its migration barrier is its highest point over that defect's lowest form. A guest and its vacancy or extra atom travel together, within about half the cell's width, so routes on which they part are left out. Of the host's atoms only Si was sent from site to site, so forms and routes with antisites weren't sought, though any that turned up count. They could raise or lower the barrier. Each migration barrier counts from the lowest state in its own cell, so where the boundary binds the mover it can have a higher one than the crystal and still carry more.", "known_errors": "In random cases without a gap, a second search, twice as hard and on another potential, changed the easiest direction's value by 0.03 eV on average (2% of the mean value), and by over 0.1 eV in 4 of 32, and the other direction's by 0.02 eV on average (1% of the mean value), and by over 0.1 eV in 3 of 32. In tests, mostly of metals' grain boundaries, a new search in a cell of about twice the area changed the easiest direction's value by 0.15 eV on average (8% of the mean value), and by over 0.1 eV in 7 of 12, and the other direction's by 0.13 eV on average (6% of the mean value), and by over 0.1 eV in 3 of 11. One ordered boundary or interface at 0 K isn't a real one, which is more disordered and has many routes. ", "lab_check": "Too few measurements could be compared to pass or fail our migration barriers in conducting compounds. The mean error of r²SCAN was 1.56 eV for 3 loosely measured activation energies of guests in films of TiN (205% of their size, with all of ours too high). Such measurements disagree widely, and a film may have open gaps between its grains.", "clean_boundary": {"method": "r²SCAN", "crystal": "fluorite", "sigma": 11, "disorientation_deg": 50.48, "energy_J_m2": 0.734, "excess_volume_A": 0.31, "work_of_separation_J_m2": 2.15, "roomiest_hole_radius_A": 2.31, "roomiest_hole_radius_in_the_bulk_A": 2.33, "repeat_in_coincidence_cells": 1, "found_by": "A search of 2,707 trials on interatomic potentials, ranked by the learned PET-MAD, varied the grains' slide, the boundary's number of atoms and its repeat, at the crystal's composition. r²SCAN relaxed the lowest candidates, and this is the lowest of those that ended soundly, or the simplest that ties with it.", "parted_faces": "That work of separation is to the faces that its cut leaves. "}, "in_the_perfect_crystal": [{"defect": "Zr in place of Si, with one Si vacancy", "searched": {"PET-MAD": {"starts": 109, "forms": 13, "paths": 40}, "r²SCAN": {"forms": 3, "paths": 1}}, "forms": [{"form": "A", "Zr": {"neighbours_A": {"Ni": [2.42, 2.42, 2.64, 2.64], "Si": [2.8, 2.8, 2.8, 2.8]}, "next_atom_beyond_those_A": 3.09, "Voronoi_volume_A3": 17.9, "from_the_nearest_Si_site_A": 0.5, "Bader_charge_e": 1.63}, "emptiest_Si_site_before_it_was_emptied": {"neighbours_A": {"Ni": [2.33, 2.33, 2.33, 2.33], "Si": [2.69, 2.69, 2.69, 2.69, 2.69, 2.69]}, "next_atom_beyond_those_A": 3.81, "Voronoi_volume_A3": 14.0}, "nearest_atom_to_that_site_now_A": 2.19, "Zr_to_that_A": 2.19, "over_the_lowest_form_eV": {"r²SCAN": 0.0}}, {"form": "B", "Zr": {"neighbours_A": {"Ni": [2.44, 2.47, 2.47, 2.5], "Si": [2.74, 2.74, 2.75, 2.76, 2.77, 2.77]}, "next_atom_beyond_those_A": 3.83, "Voronoi_volume_A3": 15.6, "from_the_nearest_Si_site_A": 0.03, "Bader_charge_e": 1.54}, "emptiest_Si_site_before_it_was_emptied": {"neighbours_A": {"Ni": [2.33, 2.33, 2.33, 2.33], "Si": [2.69, 2.69, 2.69, 2.69, 2.69, 2.69]}, "next_atom_beyond_those_A": 3.81, "Voronoi_volume_A3": 14.0}, "nearest_atom_to_that_site_now_A": 2.41, "Zr_to_that_A": 3.78, "over_the_lowest_form_eV": {"r²SCAN": 0.22}}], "main_hops": [{"hop": 1, "between_forms": ["A", "B"], "atoms_that_move_A": [["Si", 2.52]], "Si_at_the_top": {"neighbours_A": {"Ni": [2.12, 2.18]}, "next_atom_beyond_those_A": 2.74, "Voronoi_volume_A3": 17.8, "Bader_charge_e": 0.47}, "top_over_its_two_ends_eV": {"r²SCAN": [1.46, 1.24]}, "top_over_the_lowest_form_eV": {"r²SCAN": 1.46}}], "lowest_route_in_any_direction": {"hops_in_a_repeat": 8, "repeat_A": 3.8, "highest_hop": 1, "migration_barrier_eV": {"r²SCAN": 1.46, "PBEsol": 1.27, "RPBE": 1.2}}}], "at_the_boundary": [{"defect": "Zr in place of Si, with one Si vacancy", "searched": {"PET-MAD": {"starts": 538, "forms": 257, "paths": 630}, "r²SCAN": {"forms": 49, "paths": 28, "further_tops_looked_at": 22}}, "forms": [{"form": "A", "Zr": {"height_A": 0.0, "neighbours_A": {"Ni": [2.57, 2.7, 2.7, 2.8, 2.8], "Si": [2.83, 2.89, 2.9, 2.9, 2.97, 2.97, 3.17, 3.17]}, "next_atom_beyond_those_A": 3.91, "Voronoi_volume_A3": 18.3, "from_the_nearest_Si_site_A": 0.53, "Bader_charge_e": 1.69}, "emptiest_Si_site_before_it_was_emptied": {"height_A": 0.0, "neighbours_A": {"Ni": [2.37, 2.37, 2.4], "Si": [2.4, 2.45, 2.66, 2.66]}, "next_atom_beyond_those_A": 3.23, "Voronoi_volume_A3": 14.8}, "nearest_atom_to_that_site_now_A": 1.62, "Zr_to_that_A": 4.33, "host_atoms_well_off_their_sites": 3, "over_the_lowest_form_eV": {"r²SCAN": 0.0}}, {"form": "B", "Zr": {"height_A": 1.08, "neighbours_A": {"Ni": [2.48, 2.67, 2.8, 2.85], "Si": [2.59, 2.75, 2.9, 2.95, 3.01]}, "next_atom_beyond_those_A": 3.17, "Voronoi_volume_A3": 18.7, "from_the_nearest_Si_site_A": 0.7, "Bader_charge_e": 1.65}, "emptiest_Si_site_before_it_was_emptied": {"height_A": 0.0, "neighbours_A": {"Ni": [2.37, 2.37, 2.4], "Si": [2.4, 2.45, 2.66, 2.66]}, "next_atom_beyond_those_A": 3.23, "Voronoi_volume_A3": 14.8}, "nearest_atom_to_that_site_now_A": 1.72, "Zr_to_that_A": 2.15, "host_atoms_well_off_their_sites": 1, "over_the_lowest_form_eV": {"r²SCAN": 1.86}}, {"form": "C", "Zr": {"height_A": 1.08, "neighbours_A": {"Ni": [2.48, 2.67, 2.79, 2.86], "Si": [2.59, 2.75, 2.9, 2.94, 3.01]}, "next_atom_beyond_those_A": 3.17, "Voronoi_volume_A3": 18.7, "from_the_nearest_Si_site_A": 0.76, "Bader_charge_e": 1.64}, "emptiest_Si_site_before_it_was_emptied": {"height_A": 0.0, "neighbours_A": {"Ni": [2.37, 2.37, 2.4], "Si": [2.4, 2.45, 2.66, 2.66]}, "next_atom_beyond_those_A": 3.23, "Voronoi_volume_A3": 14.8}, "nearest_atom_to_that_site_now_A": 1.62, "Zr_to_that_A": 3.07, "host_atoms_well_off_their_sites": 4, "over_the_lowest_form_eV": {"r²SCAN": 1.87}}, {"form": "D", "Zr": {"height_A": 0.27, "neighbours_A": {"Ni": [2.51, 2.73, 2.77, 2.85, 3.11], "Si": [2.52, 2.62, 2.74, 2.77, 2.99, 3.02, 3.09]}, "next_atom_beyond_those_A": 3.49, "Voronoi_volume_A3": 17.1, "from_the_nearest_Si_site_A": 0.86, "Bader_charge_e": 1.58}, "emptiest_Si_site_before_it_was_emptied": {"height_A": 1.33, "neighbours_A": {"Ni": [2.34, 2.35, 2.38, 2.41], "Si": [2.6, 2.66, 2.66, 2.74, 2.76]}, "next_atom_beyond_those_A": 3.23, "Voronoi_volume_A3": 14.8}, "nearest_atom_to_that_site_now_A": 2.39, "Zr_to_that_A": 2.39, "host_atoms_well_off_their_sites": 1, "over_the_lowest_form_eV": {"r²SCAN": 1.88}}, {"form": "E", "Zr": {"height_A": 0.84, "neighbours_A": {"Ni": [2.55, 2.66, 2.68, 2.89, 3.28], "Si": [2.75, 2.76, 2.97, 3.09, 3.09, 3.13]}, "next_atom_beyond_those_A": 3.8, "Voronoi_volume_A3": 19.9, "from_the_nearest_Si_site_A": 0.61, "Bader_charge_e": 1.67}, "emptiest_Si_site_before_it_was_emptied": {"height_A": 1.33, "neighbours_A": {"Ni": [2.34, 2.35, 2.38, 2.41], "Si": [2.6, 2.66, 2.66, 2.74, 2.76]}, "next_atom_beyond_those_A": 3.23, "Voronoi_volume_A3": 14.8}, "nearest_atom_to_that_site_now_A": 2.2, "Zr_to_that_A": 2.2, "host_atoms_well_off_their_sites": 2, "over_the_lowest_form_eV": {"r²SCAN": 2.34}}, {"form": "F", "Zr": {"height_A": 2.07, "neighbours_A": {"Ni": [2.59, 2.62, 2.71, 2.79, 2.96, 3.22], "Si": [2.61, 2.62, 2.66, 2.66, 2.84, 2.93, 2.95]}, "next_atom_beyond_those_A": 3.57, "Voronoi_volume_A3": 16.0, "from_the_nearest_Si_site_A": 2.02, "Bader_charge_e": 1.54}, "emptiest_Si_site_before_it_was_emptied": {"height_A": 1.33, "neighbours_A": {"Ni": [2.34, 2.35, 2.38, 2.41], "Si": [2.6, 2.66, 2.66, 2.74, 2.76]}, "next_atom_beyond_those_A": 3.23, "Voronoi_volume_A3": 14.8}, "nearest_atom_to_that_site_now_A": 2.02, "Zr_to_that_A": 2.02, "host_atoms_well_off_their_sites": 5, "over_the_lowest_form_eV": {"r²SCAN": 3.3}}, {"form": "G", "Zr": {"height_A": 1.43, "neighbours_A": {"Ni": [2.47, 2.48, 2.66, 2.68], "Si": [2.83, 2.87, 2.92, 3.05]}, "next_atom_beyond_those_A": 3.2, "Voronoi_volume_A3": 19.2, "from_the_nearest_Si_site_A": 0.72, "Bader_charge_e": 1.66}, "emptiest_Si_site_before_it_was_emptied": {"height_A": 2.09, "neighbours_A": {"Ni": [2.33, 2.34, 2.36, 2.38], "Si": [2.54, 2.6, 2.71, 2.74, 2.76, 2.85]}, "next_atom_beyond_those_A": 3.77, "Voronoi_volume_A3": 14.1}, "nearest_atom_to_that_site_now_A": 2.09, "Zr_to_that_A": 2.09, "host_atoms_well_off_their_sites": 6, "over_the_lowest_form_eV": {"r²SCAN": 3.38}}], "main_hops": [{"hop": 1, "between_forms": ["D", "C"], "atoms_that_move_A": [["Zr", 2.21], ["Si", 1.16], ["Si", 1.12], ["Si", 0.89]], "Zr_at_the_top": {"height_A": 1.14, "neighbours_A": {"Ni": [2.43, 2.51, 2.83, 3.06], "Si": [2.64, 2.76, 2.8, 2.9, 3.03]}, "next_atom_beyond_those_A": 3.1, "Voronoi_volume_A3": 18.1, "Bader_charge_e": 1.63}, "top_over_its_two_ends_eV": {"r²SCAN": [0.56, 0.57]}, "top_over_the_lowest_form_eV": {"r²SCAN": 2.44}}, {"hop": 2, "between_forms": ["C", "one that isn't listed"], "atoms_that_move_A": [["Si", 2.42]], "Si_at_the_top": {"height_A": 1.45, "neighbours_A": {"Ni": [2.24, 2.24]}, "next_atom_beyond_those_A": 2.62, "Voronoi_volume_A3": 16.0, "Bader_charge_e": 0.11}, "top_over_the_lowest_form_eV": {"r²SCAN": 3.04}}, {"hop": 3, "between_forms": ["B", "E"], "atoms_that_move_A": [["Si", 2.43]], "Si_at_the_top": {"height_A": 1.45, "neighbours_A": {"Ni": [2.23, 2.24]}, "next_atom_beyond_those_A": 2.62, "Voronoi_volume_A3": 16.0, "Bader_charge_e": 0.11}, "top_over_its_two_ends_eV": {"r²SCAN": [1.18, 0.71]}, "top_over_the_lowest_form_eV": {"r²SCAN": 3.04}}, {"hop": 4, "between_forms": ["F", "one that isn't listed"], "atoms_that_move_A": [["Zr", 1.81], ["Si", 0.95]], "Zr_at_the_top": {"height_A": 1.52, "neighbours_A": {"Ni": [2.47, 2.49, 2.74, 3.07], "Si": [2.65, 2.72, 2.73, 2.85, 2.97, 2.99]}, "next_atom_beyond_those_A": 3.18, "Voronoi_volume_A3": 16.7, "Bader_charge_e": 1.6}, "top_over_the_lowest_form_eV": {"r²SCAN": 3.78}}, {"hop": 5, "between_forms": ["G", "F"], "atoms_that_move_A": [["Si", 2.08], ["Zr", 1.55]], "Zr_at_the_top": {"height_A": 2.07, "neighbours_A": {"Ni": [2.55, 2.7, 2.78, 2.85, 2.94, 3.24], "Si": [2.66, 2.68, 2.7, 2.72, 2.89, 2.98, 3.12]}, "next_atom_beyond_those_A": 3.66, "Voronoi_volume_A3": 16.8, "Bader_charge_e": 1.57}, "top_over_its_two_ends_eV": {"r²SCAN": [0.49, 0.57]}, "top_over_the_lowest_form_eV": {"r²SCAN": 3.86}}], "lowest_route_along_[1-10]": {"hops_in_a_repeat": 9, "repeat_A": {"[1-10]": 3.81, "[33-2]": 0.0}, "highest_hop": 3, "migration_barrier_eV": {"r²SCAN": 3.04, "PBEsol": 2.8, "RPBE": 2.57}}, "lowest_route_along_[33-2]": {"highest_hop": 5, "migration_barrier_eV": {"r²SCAN": 3.86, "PBEsol": 3.34, "RPBE": 3.06}}}], "result": {"in the perfect crystal": {"migration_barrier_eV": {"r²SCAN": 1.46, "PBEsol": 1.27, "RPBE": 1.2}}, "along [1-10]": {"migration_barrier_eV": {"r²SCAN": 3.04, "PBEsol": 2.8, "RPBE": 2.57}}, "along [33-2]": {"migration_barrier_eV": {"r²SCAN": 3.86, "PBEsol": 3.34, "RPBE": 3.06}}, "segregation_energy_eV_negative_if_bound": {"r²SCAN": -2.78, "PBEsol": -2.7, "RPBE": -2.59}, "easiest_top_over_the_lowest_state_in_the_perfect_crystal_eV": {"r²SCAN": 0.26, "PBEsol": 0.1, "RPBE": -0.02}, "easiest_direction_less_the_perfect_crystal_eV": {"r²SCAN": 1.58, "PBEsol": 1.53, "RPBE": 1.37}, "agreement": "The methods agree on the sign. In r²SCAN, PBEsol and RPBE the migration barrier is higher along the boundary. They span 0.21 eV, or 13% of the largest.", "with_the_segregation_energy_counted": {"about": "That difference plus the segregation energy is the change in the activation energy of the flux that this defect carries, while it's dilute and in equilibrium with the perfect crystal. A strongly bound one soon fills its sites, and then gains less. Another defect may carry more.", "easiest_direction_less_the_perfect_crystal_eV": {"r²SCAN": -1.2, "PBEsol": -1.17, "RPBE": -1.22}, "agreement": "The methods agree on the sign. In r²SCAN, PBEsol and RPBE that flux has a lower activation energy along the boundary. They span 0.05 eV, or 4% of the largest."}, "log10_rates": {"about": "The common logarithm of (kT/h) exp(−E/kT), per second, with that migration barrier as E. The prefactor is assumed, and entropies and correlation are left out, so it may be off by a few powers of ten. It's for a defect that is already there.", "at_100_C": {"easiest direction": {"r²SCAN": -28.2, "PBEsol": -24.9, "RPBE": -21.8, "spread": 6.4}, "perfect crystal": {"r²SCAN": -6.8, "PBEsol": -4.3, "RPBE": -3.3, "spread": 3.5}}, "at_400_C": {"easiest direction": {"r²SCAN": -9.6, "PBEsol": -7.8, "RPBE": -6.1, "spread": 3.5}, "perfect crystal": {"r²SCAN": 2.2, "PBEsol": 3.6, "RPBE": 4.2, "spread": 2.0}}}}, "structures": {"of": "Zr in place of Si, with one Si vacancy, at the boundary, relaxed in r²SCAN", "cell_A": [[5.7128, -6.3158, 0.0], [5.7128, 6.3158, 0.0], [0.0, 0.0, 23.3645]], "boundary_at_z_A": 11.68, "symbols": "Ni Ni Ni Ni Ni Ni Ni Ni Ni Si Si Si Si Si Si Si Si Si Si Si Si Ni Ni Ni Ni Ni Ni Ni Ni Ni Ni Ni Ni Ni Ni Ni Ni Ni Ni Ni Ni Ni Ni Ni Ni Ni Ni Ni Ni Ni Ni Ni Ni Ni Si Si Si Si Si Si Si Si Si Si Si Si Si Si Si Si Si Si Si Si Si Si Si Si Si Si Si Si Si Si Si Si Si Si Si Si Si Si Si Si Si Si Si Si Si Si Si Si Si Si Si Si Si Si Si Si Si Si Si Si Si Si Si Si Si Si Si Si Si Si Zr", "lowest_form_A": [[1.74, 0.5, 0.0], [1.96, 3.96, 1.94], [1.96, 3.96, 21.42], [5.55, 0.5, 0.0], [5.77, 3.96, 1.94], [5.77, 3.96, 21.42], [9.36, 0.5, 0.0], [9.58, 3.96, 1.94], [9.58, 3.96, 21.42], [1.29, 2.95, 0.0], [3.23, 4.45, 0.0], [5.58, 6.23, 1.33], [5.58, 6.23, 22.03], [5.1, 2.95, 0.0], [7.04, 4.45, 0.0], [9.38, 6.23, 1.33], [9.38, 6.23, 22.03], [8.91, 2.95, 0.0], [10.85, 4.45, 0.0], [13.19, 6.23, 1.33], [13.19, 6.23, 22.03], [3.79, 1.08, 3.36], [3.81, 4.6, 5.15], [1.9, 1.72, 6.57], [1.91, 5.24, 8.33], [3.79, 2.38, 9.75], [3.8, 5.86, 11.68], [3.79, 2.38, 13.62], [1.9, 5.24, 15.03], [1.9, 1.72, 16.79], [3.81, 4.6, 18.21], [3.79, 1.08, 20.0], [7.6, 1.08, 3.35], [7.62, 4.6, 5.15], [5.71, 1.71, 6.54], [5.71, 5.21, 8.35], [7.6, 2.3, 9.79], [7.53, 5.68, 11.68], [7.6, 2.3, 13.58], [5.71, 5.21, 15.02], [5.7, 1.71, 16.82], [7.61, 4.6, 18.22], [7.6, 1.08, 20.01], [11.41, 1.08, 3.36], [11.43, 4.59, 5.16], [9.5, 1.72, 6.55], [9.51, 5.22, 8.35], [11.47, 2.35, 9.69], [11.33, 5.58, 11.68], [11.47, 2.35, 13.68], [9.5, 5.22, 15.02], [9.5, 1.72, 16.82], [11.42, 4.59, 18.21], [11.41, 1.08, 20.0], [1.87, 1.62, 2.1], [3.84, 3.44, 3.07], [1.9, 5.13, 3.87], [1.9, 0.54, 4.59], [3.8, 2.28, 5.37], [1.91, 4.03, 6.34], [3.81, 5.78, 7.13], [3.82, 1.18, 7.84], [1.92, 2.91, 8.66], [3.79, 4.72, 9.63], [-0.02, 0.14, 10.38], [4.45, 3.41, 11.68], [-0.02, 0.14, 12.99], [3.78, 4.72, 13.74], [1.92, 2.91, 14.7], [3.81, 1.18, 15.52], [3.81, 5.78, 16.24], [1.91, 4.02, 17.02], [3.8, 2.28, 17.99], [1.89, 0.53, 18.78], [1.9, 5.13, 19.49], [3.84, 3.43, 20.29], [1.86, 1.62, 21.27], [5.67, 1.62, 2.09], [7.64, 3.44, 3.07], [5.71, 5.13, 3.87], [5.7, 0.53, 4.58], [7.6, 2.29, 5.36], [5.72, 4.02, 6.35], [7.61, 5.77, 7.14], [7.6, 1.18, 7.84], [5.72, 2.86, 8.65], [7.61, 4.65, 9.62], [3.8, 0.08, 10.42], [6.85, 3.38, 11.68], [3.79, 0.08, 12.95], [7.61, 4.64, 13.74], [5.71, 2.86, 14.72], [7.6, 1.18, 15.53], [7.61, 5.77, 16.23], [5.71, 4.02, 17.02], [7.6, 2.28, 18.0], [5.7, 0.53, 18.79], [5.71, 5.13, 19.49], [7.64, 3.44, 20.3], [5.67, 1.62, 21.27], [9.48, 1.62, 2.1], [11.45, 3.44, 3.07], [9.52, 5.13, 3.87], [9.51, 0.53, 4.58], [11.42, 2.28, 5.37], [9.52, 4.03, 6.35], [11.41, 5.78, 7.14], [11.41, 1.16, 7.81], [9.51, 2.86, 8.66], [11.41, 4.64, 9.58], [7.5, 0.02, 10.41], [8.91, 1.85, 11.68], [10.88, 3.23, 11.68], [7.5, 0.02, 12.95], [11.41, 4.64, 13.78], [9.5, 2.86, 14.71], [11.4, 1.16, 15.56], [11.41, 5.78, 16.23], [9.51, 4.03, 17.02], [11.42, 2.28, 17.99], [9.51, 0.53, 18.79], [9.52, 5.12, 19.49], [11.45, 3.44, 20.29], [9.48, 1.62, 21.27], [1.96, 1.93, 11.68]], "top_of_the_easiest_route_A": [[1.74, 0.5, 0.0], [1.96, 3.96, 1.94], [1.96, 3.96, 21.42], [5.55, 0.5, 0.0], [5.77, 3.96, 1.94], [5.77, 3.96, 21.42], [9.36, 0.5, 0.0], [9.58, 3.96, 1.94], [9.58, 3.96, 21.42], [1.29, 2.95, 0.0], [3.23, 4.45, 0.0], [5.58, 6.23, 1.33], [5.58, 6.23, 22.03], [5.1, 2.95, 0.0], [7.04, 4.45, 0.0], [9.38, 6.23, 1.33], [9.38, 6.23, 22.03], [8.91, 2.95, 0.0], [10.85, 4.45, 0.0], [13.19, 6.23, 1.33], [13.19, 6.23, 22.03], [3.78, 1.09, 3.34], [3.81, 4.62, 5.13], [1.86, 1.74, 6.51], [1.93, 5.32, 8.26], [3.61, 2.36, 9.73], [3.63, 5.48, 11.71], [3.78, 2.28, 13.75], [1.85, 5.19, 15.09], [1.9, 1.68, 16.83], [3.81, 4.58, 18.23], [3.8, 1.08, 20.01], [7.57, 1.1, 3.36], [7.6, 4.62, 5.12], [5.65, 1.77, 6.57], [5.73, 5.26, 8.36], [7.54, 2.35, 9.79], [8.03, 5.65, 11.71], [7.72, 2.23, 13.58], [5.69, 5.21, 15.01], [5.73, 1.71, 16.82], [7.62, 4.58, 18.22], [7.62, 1.08, 20.0], [11.38, 1.1, 3.34], [11.42, 4.62, 5.11], [9.48, 1.74, 6.52], [9.53, 5.22, 8.28], [11.36, 2.65, 9.54], [11.4, 5.89, 11.69], [11.61, 2.37, 13.46], [9.56, 5.12, 15.07], [9.56, 1.7, 16.78], [11.43, 4.57, 18.27], [11.41, 1.07, 20.02], [1.85, 1.63, 2.09], [3.84, 3.45, 3.06], [1.9, 5.15, 3.85], [1.87, 0.55, 4.56], [3.77, 2.31, 5.34], [1.9, 4.07, 6.29], [3.84, 5.82, 7.11], [3.74, 1.19, 7.81], [1.86, 2.99, 8.53], [3.82, 4.69, 9.58], [2.24, 1.68, 12.13], [4.23, 3.24, 11.71], [-1.25, 0.68, 13.13], [3.76, 4.58, 13.85], [1.91, 2.88, 14.79], [3.82, 1.09, 15.62], [3.81, 5.74, 16.25], [1.9, 3.99, 17.08], [3.81, 2.28, 18.01], [1.89, 0.51, 18.8], [1.91, 5.13, 19.51], [3.84, 3.43, 20.31], [1.87, 1.62, 21.27], [5.66, 1.63, 2.09], [7.64, 3.45, 3.06], [5.7, 5.14, 3.86], [5.68, 0.56, 4.59], [7.57, 2.32, 5.36], [5.7, 4.07, 6.36], [7.6, 5.8, 7.12], [7.58, 1.24, 7.82], [5.62, 2.91, 8.7], [7.62, 4.71, 9.63], [3.88, 0.16, 10.26], [6.27, 1.89, 11.71], [8.41, 3.34, 11.67], [3.95, 0.09, 13.14], [7.62, 4.64, 13.74], [5.78, 2.86, 14.69], [7.62, 1.14, 15.57], [7.61, 5.73, 16.21], [5.72, 4.02, 17.02], [7.64, 2.28, 17.98], [5.71, 0.52, 18.8], [5.71, 5.12, 19.49], [7.65, 3.43, 20.3], [5.68, 1.62, 21.27], [9.46, 1.63, 2.09], [11.45, 3.45, 3.06], [9.51, 5.14, 3.86], [9.49, 0.55, 4.57], [11.39, 2.31, 5.35], [9.51, 4.05, 6.29], [11.42, 5.82, 7.08], [11.39, 1.21, 7.84], [9.39, 2.9, 8.59], [11.48, 4.89, 9.58], [7.69, 0.08, 10.35], [10.82, 3.39, 11.58], [7.61, -0.03, 13.02], [11.45, 4.65, 13.73], [9.6, 2.83, 14.7], [11.47, 1.16, 15.46], [11.42, 5.75, 16.3], [9.54, 3.99, 17.07], [11.43, 2.26, 18.02], [9.53, 0.52, 18.77], [9.51, 5.12, 19.5], [11.46, 3.42, 20.32], [9.48, 1.63, 21.28], [0.14, 0.48, 10.77]]}, "run_times": ["search for forms and paths on the learned potential PET-MAD (125 atoms): 11,215 s on 16 vCPUs (AMD EPYC).", "r²SCAN relaxations of forms, paths and saddles in the DFT code, 22 runs (125 atoms): 10 to 195 s each on one H100.", "force constants on the learned potential PET-MAD, from which DFT's optimiser starts, 19 runs (125 atoms): 35 to 526 s each on 8 vCPUs (AMD EPYC, Intel Xeon).", "search for forms and paths on the learned potential PET-MAD, 19 runs (95 to 125 atoms): 2 to 1,117 s each on 8 vCPUs (AMD EPYC, Intel Xeon).", "r²SCAN single point, with a search for lower electronic states, in the DFT code, 12 runs (125 atoms): 31 to 46 s each on one H100.", "PBEsol stresses of the perfect crystal, for its lattice, in the DFT code (3 atoms): 6 s on 16 vCPUs (AMD EPYC).", "PBEsol single point, with a search for lower electronic states, in the DFT code, 8 runs (95 to 126 atoms): 203 to 489 s each on 8 vCPUs (AMD EPYC, AMD EPYC 9755).", "RPBE stresses of the perfect crystal, for its lattice, in the DFT code (3 atoms): 6 s on 16 vCPUs (AMD EPYC).", "RPBE single point, with a search for lower electronic states, in the DFT code, 8 runs (95 to 126 atoms): 197 to 506 s each on 8 vCPUs (AMD EPYC, AMD EPYC 9755).", "r²SCAN single point, with a search for lower electronic states, in the DFT code (126 atoms): 26 s on one H200.", "r²SCAN relaxations of forms, paths and saddles in the DFT code, 4 runs (95 atoms): 219 to 361 s each on 8 vCPUs (AMD EPYC 9755).", "r²SCAN single point, with a search for lower electronic states, in the DFT code, 4 runs (95 to 96 atoms): 488 to 675 s each on 8 vCPUs (AMD EPYC, AMD EPYC 9755)."]}